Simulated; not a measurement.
{"formula": "V2O3F", "space_group": "Cmcm", "property": "electronic permittivity and Born charges", "method": {"name": "HSE06 perturbation theory, with the ions held, on the structure from r²SCAN+U (U = 1 eV on V), in its magnetic order and averaged over that order's domains", "program": "dft", "known_error": "In our tests of HSE06 on 15 magnetic insulators, beside four in which it gave no value or didn't finish, the electronic permittivity was typically 6% from the measured one, and no crystal's mean error was much over 10%, except in two compounds of Eu, whose values were 20 and 51% too high."}, "notes": ["The indices and the reflectance, at normal incidence, hold well below the gap and above the vibrations, and the polarisability is by Clausius and Mossotti's relation. A single permittivity is a mean over directions, and the single index and the reflectance follow from the mean electronic permittivity. The principal indices are listed lowest first, and the birefringence is their spread.", "Tensors have x along a and y in the plane of a and b, and a Born tensor is that of the atom at its site's listed position, with a row for each direction of the field. An element's sites are numbered in the structure's order.", "The structure's stability wasn't tested in HSE06.", "The remaining notes are on the crystal's structure and ground state.", "In our tests on oxides, the gap in r²SCAN with a U missed measured ones by 0.5 eV on average, and was about as often too wide as too narrow.", "r²SCAN+U can choose the wrong magnetic order, or give one to a crystal that really has none."], "caution": "Some of these results are doubtful; see the notes after them.", "structure": {"cell": {"a": 6.281, "b": 7.183, "c": 5.753}, "sites": [["V", "4a", 0, 0, 0], ["V", "4c", 0, 0.435, 0.25], ["O", "4c", 0, 0.1946, 0.25], ["O", "8e", 0.3087, 0, 0], ["F", "4c", 0, 0.8103, 0.25]], "relaxed_in": "r²SCAN+U (U = 1 eV on V)", "starting_structure": "a calculated one from the Materials Project"}, "values": {"electronic_permittivity": 5.03, "refractive_index": 2.24, "principal_refractive_indices": [2.162, 2.268, 2.294], "birefringence": 0.132, "reflectance_below_the_gap": 0.147, "electronic_polarisability_Å3_per_formula_unit": 8.88, "electronic_permittivity_tensor": [[5.26, 0, 0], [0, 4.67, 0], [0, 0, 5.14]], "born_charges_e": [{"site": "V1", "mean": 3.9, "tensor": [[5.39, 0, 0], [0, 3.36, 1.03], [0, 0.15, 2.96]]}, {"site": "V2", "mean": 4.49, "tensor": [[3.51, 0, 0], [0, 4.69, 0], [0, 0, 5.25]]}, {"site": "O1", "mean": -2.34, "tensor": [[-0.89, 0, 0], [0, -4.57, 0], [0, 0, -1.56]]}, {"site": "O2", "mean": -2.41, "tensor": [[-3.62, 0, 0], [0, -1.07, 0.55], [0, 0.59, -2.54]]}, {"site": "F", "mean": -1.23, "tensor": [[-0.76, 0, 0], [0, -1.36, 0], [0, 0, -1.56]]}]}, "ground_state": {"method": "r²SCAN+U", "program": "dft", "energy_above_hull_meV_per_atom": 0, "magnetic_order": "antiferromagnetic"}, "notes_on_the_results": {"notes": ["Where the gap without exact exchange is narrow or closed, as it is here, HSE06's electronic permittivity can be far off.", "The remaining notes are on the crystal's structure and ground state.", "In its magnetic order, a distortion shifts atoms by up to 0.01 Å, which is averaged out in the structure that is given."]}, "run_times": {"this_property": ["HSE06 single point (24 atoms, 36 k-points, spin-polarised): 13 min on 16 vCPUs (Intel Xeon).", "HSE06 DFPT permittivity and Born charges with their ground state (24 atoms, 36 k-points, further k-points of its own for the field's response, spin-polarised): 12 min on 32 vCPUs (Intel Xeon).", "Together these used 9.8 vCPU-hours."]}}